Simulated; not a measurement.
{"formula": "Sc3InS6", "space_group": "R3", "property": "point defect", "of": {"defect": "Sm on In's site"}, "method": {"name": "HSE06 supercell at one k-point, with the atoms held where r²SCAN left them after a search in PBEsol, and corrected for its size, with the 4f electrons of Sm held in the core, as many as Sm³⁺ has", "program": "VASP 6.6.1, with our DFT code for the band gap and the permittivities, and pydefect 0.10.1 for the correction", "known_error": "This sort of defect wasn't checked systematically, but donors' levels deeper than 0.1 eV were 0.3 eV from measured ones on average, and anion vacancies' 0.5 eV; any level at which the 4f shell of Sm gains or loses an electron is missing, and so is any charge that needs one."}, "notes": ["Charges from +2 to −2 were calculated, in a supercell of 50 atoms whose images lie 9.5 Å apart. There, at one mean-value k-point, away from Γ, VASP relaxed 17 defect structures with PBEsol, and then, with r²SCAN, the best at each charge that the defect held. A relaxation stops, often at its first step in the second functional, once it is predicted to gain under 4 meV more in the first or 8 meV in the second, and that gain is counted. One that runs out of steps may have up to 50 meV left. The size correction (after Kumagai and Oba) uses a static permittivity of 20 to 23 by axis.", "The 4f electrons of Sm are held in the core, so any band edge, level or trapping that they would bring is left out.", "An electron that might trap itself beside it wasn't sought. This Sm has no valence electron left to give once the defect's charge is 0, so at +2 the further holes are on the host's atoms. Only the nearest neighbours are listed, so longer bonds may be left out.", "The remaining notes are on the crystal's structure and ground state.", "The gap in r²SCAN is typically 20 to 30% too narrow, by our tests."], "caution": "Some of these results are doubtful; see the notes after them.", "values": {"host_band_gap_eV": 2.4, "stable_charges": null, "transition_levels": [{"charges": "+2/0", "above_valence_band_eV": null, "below_conduction_band_eV": null}]}, "structure": {"cell": {"a": 6.495, "c": 17.626}, "sites": [["Sc", "3a", 0, 0, 0], ["Sc", "3a", 0, 0, 0.1958], ["Sc", "3a", 0, 0, 0.5049], ["In", "3a", 0, 0, 0.7017], ["S", "9b", 0.0015, 0.69, 0.5972], ["S", "9b", 0.0107, 0.3102, 0.0975]], "relaxed_in": "r²SCAN", "starting_structure": "a calculated one from the Alexandria database"}, "ground_state": {"method": "r²SCAN", "program": "our DFT code", "energy_above_hull_meV_per_atom": 45, "magnetic_order": "none"}, "notes_on_the_results": {"notes": ["VASP then ran HSE06 on two of the defect's structures and on the perfect cell, with the atoms held. Those are the states that were stable in r²SCAN or might become so, and the hybrid hasn't tested any other charge. The valence-band top is the perfect cell's highest level, moved by r²SCAN's step from its k-point to the true top, and the gap of 2.4 eV is HSE06's by our DFT code.", "As the Fermi level rises through the gap, the defect's charge seems to go from +2 to 0. (+2/0) isn't settled: at a charge of +1, its electron might trap itself in so polar a crystal, and no distortion that would trap it was calculated. Whatever that state's energy, the charges +2 and 0 cross 0.11 eV above the valence-band top and 2.29 eV below the conduction-band bottom. The charge of 0 may not be stable at all, since the state at a charge of +1 may lie lower. No negative state was found to be stable in the gap.", "Counting from the valence-band top, the study from r²SCAN's energies, in the same gap, has no level in the gap.", "At a charge of 0, it has 6 S at 2.71 to 2.84 Å, where In had 6 S at 2.56 to 2.73 Å. At a charge of +2, it has 6 S at 2.62 to 2.94 Å, where In had 6 S at 2.56 to 2.73 Å, and lies 0.4 Å off the site, and one S atom has moved 1.1 Å off its site, and two S have formed a bond of 2.10 Å.", "HSE06 often makes so wide a gap too narrow, by a few tenths of an eV or, in the widest, by over 2 eV, so levels may lie further from one edge or both than is given, and one just inside the true gap may be missed."]}, "run_times": {"this_property": ["Our DFT code, r²SCAN single point (10 atoms, 50 k-points): 7 s on 4 vCPUs (Intel Xeon 6975P-C).", "Our DFT code, HSE06 single point with band energies (10 atoms, 50 k-points, bands at 2 k-points): 57 s on 16 vCPUs (AMD EPYC).", "Our DFT code, r²SCAN single point with band energies (10 atoms, 98 k-points, bands at 4 k-points): 12 s on 4 vCPUs (Intel Xeon Platinum 8259CL).", "Our DFT code, r²SCAN DFPT Γ-point phonons, permittivity and Born charges with their ground state (10 atoms, 81 k-points, further k-points of its own for the field's response): 5 s on one H100 GPU.", "pydefect, finite-size charge corrections, 19 runs: 2 to 4 s each on 4 vCPUs (AMD EPYC), summing to 43 s.", "Its runs, timed or not, include those on the perfect crystal, and the semilocal search for the defect's structures."]}}